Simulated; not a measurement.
{"formula": "TiBi", "space_group": "P6_3/mmc", "property": "magnetic ordering temperature, exchange couplings and magnons", "method": {"name": "r²SCAN linear response, with a classical Monte Carlo", "program": "The DFT code and UppASD 6.0.2"}, "notes": ["The spins are turned slightly, with all the electrons free to relax, and the energy is mapped on E = −Σ J e·e over pairs of unit vectors, so a positive J favours parallel spins.", "The Curie–Weiss temperature is much rougher than an ordering temperature, and can have the wrong sign where couplings compete.", "A coupling's neighbours are the number of such pairs that an atom of its first site has, on average.", "The values leave out spin–orbit coupling.", "The remaining notes are on the crystal's structure and ground state.", "r²SCAN can give a metal moments that are too large, or that the real one lacks, and can choose the wrong order."], "caution": "Some of these results are doubtful; see the notes after them.", "values": {"neel_temperature_K": 91, "mean_field_temperature_K": 148, "curie_weiss_temperature_K": -128, "model_keeps_the_order": true, "magnon_bandwidth_meV": 187, "mean_spins_with_what_they_induce_μB": {"Ti": 0.64}, "chief_couplings": [{"pair": "Ti–Ti", "distance_Å": 3.15, "neighbours": 2, "spins": "opposed", "J_meV": -11.5}, {"pair": "Ti–Ti", "distance_Å": 4.19, "neighbours": 4, "spins": "opposed", "J_meV": -5.1}, {"pair": "Ti–Ti", "distance_Å": 4.19, "neighbours": 2, "spins": "parallel", "J_meV": -1.4}, {"pair": "Ti–Ti", "distance_Å": 5.24, "neighbours": 4, "spins": "opposed", "J_meV": 0.7}, {"pair": "Ti–Ti", "distance_Å": 5.24, "neighbours": 8, "spins": "parallel", "J_meV": -0.4}, {"pair": "Ti–Ti", "distance_Å": 6.31, "neighbours": 2, "spins": "parallel", "J_meV": 2.1}, {"pair": "Ti–Ti", "distance_Å": 7.57, "neighbours": 12, "spins": "67% opposed", "J_meV": 0.7}, {"pair": "Ti–Ti", "distance_Å": 9.62, "neighbours": 12, "spins": "67% opposed", "J_meV": {"from": -1.0, "to": -0.5}}]}, "structure": {"cell": {"a": 4.19, "c": 6.307}, "sites": [["Ti", "2a", 0, 0, 0], ["Bi", "2c", "1/3", "2/3", 0.25]], "relaxed_in": "r²SCAN", "starting_structure": "a calculated one from the Open Quantum Materials Database"}, "ground_state": {"method": "r²SCAN", "program": "dft", "energy_above_hull_meV_per_atom": 22, "magnetic_order": "antiferromagnetic"}, "notes_on_the_results": {"notes": ["The state that began with all its spins parallel has lost its moments, and lies 12 meV per spin above this order in r²SCAN, which is far less than parallel spins do in the model. So its spins don't follow the model, and none of these values can be relied on.", "In this calculation it is a metal.", "All of one atom's couplings add up to: Ti +44.1 meV. In such a sum each counts as positive where it favours this order. The model fades them out between 12 and 24 Å, and each sum is of the faded ones, though the chief couplings are given whole. Pairs that the crystal's symmetry relates have different couplings in this order, which no Heisenberg model on a rigid lattice would give. The couplings are therefore averaged for all but the magnons, and then add up to: Ti +38.3 meV. In the model, parallel spins lie 36 meV per spin above this order, with the structure held.", "In the model this order is stable against every small turn, so no spiral, canting or other order lies lower.", "Moments this small change their size as they turn, which the model leaves out, so the temperatures may be wrong by a factor of two or more. Couplings that oppose this order cancel 42% of those that favour it. The Monte Carlo's figure is sensitive to errors in that share.", "The magnons are from linear spin-wave theory without anisotropy, and long waves travel at 77 km/s in the fastest direction and 43 in the slowest. But the long waves depend too much on distant couplings for that to be given as a value. The higher magnons would be broadened by the electrons' spin flips. The model holds these small moments at a fixed size, so its magnons may be far off.", "The response is on a k-mesh of 500 points, with a smearing of 0.1 eV.", "A metal's distant couplings converge slowly. In our test on 142 metals of up to 16 atoms, by the force theorem, a k-mesh 1.5 times as fine, with the couplings faded out by 36 Å, changed the mean-field temperature by a median 1%. It changed those stiffnesses and magnon speeds that we would give as values by a median 3%, and one in ten by over 14%, and it reversed the order's stability against small turns in 9 of the metals."]}, "run_times": {"this_property": ["r²SCAN single point (8 atoms, 90 k-points, spin-polarised, light settings): 9 s on 4 vCPUs (AMD EPYC).", "r²SCAN single point with exchange couplings (8 atoms, 500 k-points, spin-polarised): 10 min on 16 vCPUs (Intel Xeon).", "UppASD, classical Heisenberg Monte Carlo temperature scan with the model's ground state and spin waves (4 spins and 2,380 couplings per cell, supercells of some thousands of spins): 7.2 min on 4 vCPUs (AMD EPYC).", "Together these used 3.2 vCPU-hours."]}}